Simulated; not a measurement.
{"formula": "CdP2", "space_group": "I4_122", "property": "infrared spectrum", "method": {"name": "r²SCAN, from the harmonic vibrations at Γ and the Born charges", "program": "dft", "known_error": "In our tests of r²SCAN on 200 measured infrared and Raman lines of 41 crystals, half of the frequencies were within 1.6% and nine in ten within 7%, soft ones worst, but no intensity was compared with a measurement."}, "notes": ["Only a few kinds of bond are examined in naming a mode's motion, so it may also stretch others.", "The lines are at their harmonic, transverse frequencies. Stability away from Γ wasn't calculated. Intensities are areas, averaged over directions and for a mole of the formula as it's written. A relative one has the largest as 100, and is null where symmetry forbids the line. Brackets give the direction of the field that is absorbed. Only the main shares of the kinetic energy are given."], "caution": "Some of these results are doubtful; see the notes after them.", "values": {"infrared_active_lines": 6, "strongest_line_cm-1": 156, "its_intensity_km_per_mol": 142, "total_intensity_km_per_mol": 427, "highest_polar_longitudinal_frequency_cm-1": 433, "lines": [{"frequency_cm-1": 66, "symmetry": "E (⊥ c)", "relative_intensity": 8, "raman_active": true, "kinetic_energy": "Cd 76%, P 24%"}, {"frequency_cm-1": 115, "symmetry": "B1", "relative_intensity": null, "raman_active": true, "kinetic_energy": "Cd 99%"}, {"frequency_cm-1": 135, "symmetry": "A2 (∥ c)", "relative_intensity": 39, "raman_active": false, "kinetic_energy": "P 76%, Cd 24%"}, {"frequency_cm-1": 156, "symmetry": "E (⊥ c)", "relative_intensity": 100, "raman_active": true, "kinetic_energy": "Cd 56%, P 44%"}, {"frequency_cm-1": 258, "symmetry": "B1", "relative_intensity": null, "raman_active": true, "kinetic_energy": "P 99%"}, {"frequency_cm-1": 273, "symmetry": "A2 (∥ c)", "relative_intensity": 92, "raman_active": false, "kinetic_energy": "P 89%"}, {"frequency_cm-1": 313, "symmetry": "B2", "relative_intensity": null, "raman_active": true, "kinetic_energy": "P 100%"}, {"frequency_cm-1": 329, "symmetry": "E (⊥ c)", "relative_intensity": 59, "raman_active": true, "kinetic_energy": "P 97%"}, {"frequency_cm-1": 398, "symmetry": "A1", "relative_intensity": null, "raman_active": true, "kinetic_energy": "P 100%", "motion": "stretches P–P"}, {"frequency_cm-1": 433, "symmetry": "E (⊥ c)", "relative_intensity": 2, "raman_active": true, "kinetic_energy": "P 100%", "motion": "stretches P–P"}, {"frequency_cm-1": 447, "symmetry": "B2", "relative_intensity": null, "raman_active": true, "kinetic_energy": "P 100%", "motion": "stretches P–P"}]}, "structure": {"cell": {"a": 7.75, "c": 4.481}, "sites": [["Cd", "4a", 0, 0, 0], ["P", "8f", 0.4234, 0.25, 0.125]], "relaxed_in": "r²SCAN", "starting_structure": "a calculated one from the Alexandria database"}, "ground_state": {"method": "r²SCAN", "program": "dft", "energy_above_hull_meV_per_atom": 20, "magnetic_order": "none"}, "notes_on_the_results": {"notes": ["By symmetry, the optical modes are A1 + 2B1 + 2B2, seen in Raman spectra alone; 2A2, seen in infrared spectra alone; and 4E, seen in both Raman and infrared spectra.", "The second strongest line, at 273 cm⁻¹, is 92% as strong as the strongest, so a small error could make them change places.", "The Born charges, as means over directions and each element's atoms, are 2.16 for Cd and −1.08 for P. A line's dipole needn't follow from the mean Born charges, since their principal values run from 0.81 to 3.11 for Cd and from −1.87 to −0.58 for P.", "The remaining notes are on the crystal's structure and ground state.", "The crystal lies 20 meV per atom above another structure of this formula, one from the Materials Project in space group P4_12_12.", "At its size, the gap in r²SCAN is typically 20 to 40% too narrow, by our tests, and can be under half the real one."]}, "run_times": {"this_property": ["r²SCAN DFPT Γ-point phonons, permittivity and Born charges with their ground state (6 atoms, 108 k-points, 9×9×9 k-mesh for the density and further k-points of its own for the field's response): 92 s on 4 vCPUs (AMD EPYC)."]}}